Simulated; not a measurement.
{"formula": "AgF", "space_group": "P2_1/m", "property": "Bader charges", "method": {"name": "r²SCAN, with Bader's analysis of the density", "program": "our DFT code", "known_error": "In our tests on over 100 crystals, our DFT code's and VASP's mean charges of an element differed by 0.01 e in the median, and by about 0.3 e at most, in perchlorates, where our DFT code's match a calculation with all the electrons."}, "notes": ["A Bader charge is not an oxidation state: in a salt it's usually smaller, and in an alloy it also counts how the atoms share the space.", "Our own script averages the atoms' charges, and gives any maximum of the density on a bond between two like atoms of a non-metal or metalloid to those atoms.", "Electrons between the atoms, as in an electride, count as an atom's unless the density has a maximum there.", "The remaining notes are on the crystal's structure and ground state.", "r²SCAN puts Cu's and Ag's filled d levels too high, so such a compound's gap is typically 1 to 2 eV too narrow, and can close."], "values": {"mean_charges_e": {"Ag": 0.74, "F": -0.74}, "mean_basin_volumes_Å3": {"Ag": 16.9, "F": 11.8}}, "structure": {"cell": {"a": 3.719, "b": 3.173, "c": 4.933, "beta": 99.77}, "sites": [["Ag", "2e", 0.1971, 0.25, 0.2254], ["F", "2e", 0.2997, 0.25, 0.7292]], "relaxed_in": "r²SCAN", "starting_structure": "a calculated one from the Open Quantum Materials Database"}, "ground_state": {"method": "r²SCAN", "program": "our DFT code", "energy_above_hull_meV_per_atom": 9, "magnetic_order": "none"}, "notes_on_the_results": {"notes": ["The remaining notes are on the crystal's structure and ground state.", "The crystal lies 9 meV per atom above another structure of this formula, one from our own calculations in space group P6_3/mmc."]}, "run_times": {"this_property": ["Our DFT code, r²SCAN single point with Bader charges (4 atoms, 3,600 k-points): 11 s on 16 vCPUs (AMD EPYC)."]}}